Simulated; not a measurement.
{"formula": "Ta2NiPt9", "space_group": "P4/mmm", "property": "relaxed structure and formation energy", "method": {"name": "r²SCAN", "program": "our DFT code", "known_error": "On magnetic metals in our tests, it missed measured formation enthalpies by 0.08 eV per atom and volumes by 2% on average. Its competing phases and elements may have used any of our builds. Put on one zero, their energies agreed within 0.13 meV per atom in nine of ten, but about one magnetic run in fifty ended in another state."}, "notes": ["A learned potential took the relaxation's first steps, and DFT finished it. No distortion of lower symmetry was looked for, except any that an order of spins or orbitals brings, so the crystal may be unstable against one.", "The values with spin–orbit coupling rest on a further run, with no atom moved and the spins started along c. All the others leave it out. In our tests on six compounds, our DFT code and VASP differed by 0.01 eV per atom on average in the coupling's effect on the formation energy.", "The hull is built from a list of measured and predicted phases of these elements, in the same method. Most of those were relaxed by a learned potential and then loosely by DFT, which in a few left the potential's cell as it was.", "In our tests the cohesive energies of 22 transition metals missed by 0.4 eV per atom on average, and a compound carries its elements' errors in proportion.", "The states at the Fermi level are averaged over about 0.1 eV.", "A label such as Pt1 counts that element's sites, in the structure's order.", "The formation energy is relative to bcc Ta, ferromagnetic fcc Ni and fcc Pt.", "Our list of phases has no other structure of this formula, so none was compared.", "r²SCAN can give a metal moments that are too large, or that the real one lacks, and can choose the wrong order."], "values": {"formation_energy_eV_per_atom": -0.56, "energy_above_hull_meV_per_atom": 8, "cohesive_energy_eV_per_atom": 6.53, "band_gap_eV": 0.0, "states_at_fermi_level_per_eV_per_atom": 0.45, "unenhanced_sommerfeld_coefficient_mJ_per_K2_per_mol_of_atoms": 1.05, "density_g_per_cm3": 19.74, "volume_Å3_per_atom": 15.25, "magnetic_order": "antiferromagnetic", "kind_of_order_is_decided_in_this_method": true, "net_moment_μB_per_formula_unit": 0.0, "formation_energy_with_spin_orbit_eV_per_atom": -0.542, "band_gap_with_spin_orbit_eV": 0.0, "states_at_fermi_level_with_spin_orbit_per_eV_per_atom": 0.45, "dimensions_of_bonding": 3, "is_polar": false, "nearest_neighbours_Å": {"Ta–Pt": 2.69, "Pt–Pt": 2.77, "Ni–Pt": 2.79}, "neighbours": {"Ta": "12 Pt (4 at 2.69, 4 at 2.79 and 4 at 2.87 Å) [cuboctahedron]", "Ni": "12 Pt at 2.79 Å [cuboctahedron]", "Pt1": "8 Pt at 2.79 Å and 4 Ni at 2.79 Å [cuboctahedron]", "Pt2": "8 Pt (4 at 2.77 and 4 at 2.79 Å) and 4 Ta at 2.87 Å [cuboctahedron]", "Pt3": "8 Pt (4 at 2.77 and 4 at 2.78 Å) and 4 Ta at 2.79 Å [cuboctahedron]", "Pt4": "2 Ta at 2.69 Å, 8 Pt (2 at 2.78 and 6 at 2.79 Å) and 2 Ni at 2.79 Å [cuboctahedron]"}, "shortest_distances_of_other_pairs_Å": {"Ta–Ni": 3.79, "Ta–Ta": 3.95, "Ni–Ni": 3.95}, "lowest_mixture_of_other_formulas": [{"formula": "TaNiPt4", "space_group": "Cmmm", "share_of_atoms": 0.5, "formation_energy_eV_per_atom": -0.56, "structure_is_by_analogy": true}, {"formula": "TaPt8", "space_group": "I4/mmm", "share_of_atoms": 0.3, "formation_energy_eV_per_atom": -0.445, "structure_is_by_analogy": true}, {"formula": "TaPt3", "space_group": "P2_1/m", "share_of_atoms": 0.2, "formation_energy_eV_per_atom": -0.769, "structure_is_from": "the Materials Project"}], "energy_above_that_mixture_meV_per_atom": 8}, "structure": {"cell": {"a": 3.947, "c": 11.748}, "sites": [["Ta", "2g", 0, 0, 0.323], ["Ni", "1a", 0, 0, 0], ["Pt", "1c", 0.5, 0.5, 0], ["Pt", "2e", 0, 0.5, 0.5], ["Pt", "2h", 0.5, 0.5, 0.3344], ["Pt", "4i", 0, 0.5, 0.1674]], "relaxed_in": "r²SCAN", "before_relaxation": {"source": "a calculated one from the Alexandria database", "space_group": "P4/mmm", "cell": {"a": 3.983, "c": 11.797}, "sites": [["Ta", "2g", 0, 0, 0.3226], ["Ni", "1a", 0, 0, 0], ["Pt", "1c", 0.5, 0.5, 0], ["Pt", "2e", 0, 0.5, 0.5], ["Pt", "2h", 0.5, 0.5, 0.3339], ["Pt", "4i", 0, 0.5, 0.1667]]}}, "run_times": {"relaxation_and_ground_state": ["The learned potential PET-OMat, first guess at the structure, which DFT may not use (12 atoms): 7 s on 4 vCPUs (AMD EPYC).", "Our DFT code, r²SCAN single point, 6 runs (12 atoms): from 18 s (243 k-points, light settings) to 42 s (256 k-points, spin-polarised, light settings) on 4 vCPUs (Intel Xeon), summing to 3.2 min.", "Our DFT code, r²SCAN single point, 8 runs (spin-polarised): from 12 s (24 atoms, 100 k-points, light settings) to 97 s (24 atoms, 270 k-points) on 16 vCPUs, summing to 4.6 min.", "Our DFT code, r²SCAN relaxation, 2 runs (spin-polarised, 5 steps): 14 s (12 atoms, 196 k-points) and 59 s (24 atoms, 120 k-points) on 16 vCPUs (Intel Xeon).", "Our DFT code, r²SCAN single point with band energies (24 atoms, 270 k-points, bands at 120 k-points, spin-polarised): 2.6 min on 16 vCPUs (Intel Xeon).", "Our DFT code, r²SCAN single point with density of states (24 atoms, 48 k-points, 384-point k-mesh for the density of states, spin-polarised): 1.7 min on 16 vCPUs (Intel Xeon).", "Our DFT code, r²SCAN+SOC single point with density of states (24 atoms, 48 k-points, 384-point k-mesh for the density of states): 2.0 min on 16 vCPUs (AMD EPYC).", "Together these used 3.4 vCPU-hours."]}}